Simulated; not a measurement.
{"formula": "BaLa2MgCo", "space_group": "P4/mmm", "property": "magnetic ground state among collinear orders", "method": {"name": "r²SCAN", "program": "dft", "known_error": "On metals of V to Ni other than oxides and halides in our tests, it told rightly whether a magnet has a net moment or is an antiferromagnet in 82 of 96, made strong magnets' net moments 14% too large on average, and gave moments to 13 of 22 that have no magnetic order. Its competing phases and elements may have used any of our builds. Put on one zero, their energies agreed within 0.13 meV per atom in nine of ten, but about one magnetic run in fifty ended in another state."}, "notes": ["r²SCAN puts the magnetic metals Cr, Fe and Co too low in energy beside many of their compounds, so one that has been made can seem unstable, most of all where that element is among its competing phases."], "structure": {"cell": {"a": 5.403, "c": 5.489}, "sites": [["Ba", "1a", 0, 0, 0], ["La", "2e", 0, 0.5, 0.5], ["Mg", "1c", 0.5, 0.5, 0], ["Co", "1d", 0.5, 0.5, 0.5]], "relaxed_in": "r²SCAN", "starting_structure": "a calculated one from the Alexandria database"}, "values": {"magnetic_order": "none", "kind_of_order_is_decided_in_this_method": true, "net_moment_μB_per_formula_unit": 0.0}, "ground_state": {"method": "r²SCAN", "program": "dft", "energy_above_hull_meV_per_atom": 122}, "notes_on_the_results": {"notes": ["No lower state came from starting with parallel or opposed spins. The first, coarse run had moments, which died in the relaxation."]}}